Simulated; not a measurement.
{"formula": "Rb2MgCdCl6", "space_group": "R-3m", "property": "orbital make-up of the electronic states", "method": {"name": "r²SCAN+rVV10, with Löwdin's projections of the states", "program": "our DFT code", "known_error": "In our tests on 61 crystals, our DFT code and VASP agreed within 0.05 eV on a centre and 1 point on a share nine times in ten, but another choice of orbitals often changes a share by 10 to 60% of itself, and typically moves a centre by 0.1 eV, or by 0.3 for an early metal's d and 0.7 for a metal's p."}, "notes": ["Our DFT code projects the states on free atoms' orbitals, made orthogonal by Löwdin's method, and our own script averages over energy, so counts and shares are approximate.", "A shell's centre is the mean energy of the middle 80% of its filled states, over all its element's atoms, and its marks are the means around their 10% and 90% points. Its count includes its share of the bonds, so a formally empty shell has one too.", "In our tests against measurement (in arXiv:1505.05245 and arXiv:2007.11150), r²SCAN put the d states of Zn and Cd 1.6 to 3.2 eV too high.", "Energies are from the valence-band top, and states are counted down to −17 eV. A shell may have gaps between its marks, so its centre is a mean and needn't be a level. Weight in a distant band can pull a mark far out, and the centre too.", "The shares of the highest filled and the lowest empty state are means over any states that are degenerate with them. Those within 0.3 eV can differ, since a flatter band nearby can outweigh that state.", "These states are calculated without spin–orbit coupling, which would split Rb 4p.", "The remaining notes are on the crystal's structure and ground state.", "The gap of a halide in r²SCAN+rVV10 is typically 25 to 35% too narrow, by our tests."], "caution": "Some of these results are doubtful; see the notes after them.", "structure": {"cell": {"a": 7.141, "c": 36.244}, "sites": [["Rb", "6c", 0, 0, 0.1259], ["Rb", "6c", 0, 0, 0.2904], ["Mg", "3a", 0, 0, 0], ["Mg", "3b", 0, 0, 0.5], ["Cd", "6c", 0, 0, 0.413], ["Cl", "18h", 0.1635, 0.8365, 0.4592], ["Cl", "18h", 0.162, 0.838, 0.0397]], "relaxed_in": "r²SCAN+rVV10", "starting_structure": "a calculated one from the Alexandria database"}, "values": {"filled_shells": {"Rb 4p": {"electrons_per_atom": 6.0, "centre_eV": -8.63, "lower_mark_eV": -8.7, "upper_mark_eV": -8.6}, "Cd 4d": {"electrons_per_atom": 10.0, "centre_eV": -6.53, "lower_mark_eV": -6.7, "upper_mark_eV": -5.8}, "Cl 3p": {"electrons_per_atom": 5.7, "centre_eV": -1.23, "lower_mark_eV": -2.9, "upper_mark_eV": -0.3}}, "shares_within_0.3_eV_of_the_valence_band_top_percent": {"Cl 3p": 97, "Cd 4d": 2, "the rest": 1}, "shares_within_0.3_eV_of_the_conduction_band_bottom_percent": {"Cl 3p": 12, "the rest": 88}, "shares_of_the_highest_filled_state_percent": {"Cl 3p": 100}, "shares_of_the_lowest_empty_state_percent": {"Cl 3p": 9, "the rest": 91}}, "ground_state": {"method": "r²SCAN+rVV10", "program": "our DFT code", "energy_above_hull_meV_per_atom": 18, "magnetic_order": "none"}, "notes_on_the_results": {"notes": ["The highest energy at which Rb 4p holds most of the states is −8.56 eV, and the next band begins 1.85 eV above that.", "The rest of the states lies in shells that aren't named, such as most elements' outer s, or in no orbital, as between the atoms. At the conduction-band bottom it is so large that the named shells are a poor description. Most metals' empty p shells aren't projected on, so their neighbours' counts and shares take in part of that weight."]}, "run_times": {"this_property": ["Our DFT code, r²SCAN+rVV10 single point with density of states (20 atoms, 4×4×4 k-mesh, 9×9×9 k-mesh for the density of states): 57 s on 16 vCPUs (Intel Xeon)."]}}